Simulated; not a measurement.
{"material": "amorphous Zr₂Al₂O₇", "defect": "interstitial F", "method": "These results are calculated by density functional theory, in the hybrid HSE06 unless a key names another functional. The film is modelled by 6 periodic cells, with no surface, which were chosen from 8 for a low energy and a wide gap. First the learned potential PET-MAD-S 1.6 quenched them from the melt at about 60 K/ps, with springs to keep hot anions from pairing. r²SCAN then aged each by keeping whichever of over 100 local disturbances lowered it, and r²SCAN+rVV10 relaxed it to zero stress. Plain r²SCAN then relaxed its atoms once more. Each site is a random hollow of a cell. The film only relaxes about the defect, and isn't melted or annealed with it, so an impurity that was there during growth may be bonded otherwise. The search can move the defect by a bond or more, and to another place at each charge. Our plane-wave PAW DFT code relaxed each charge at fixed volume and spin, first in r²SCAN (500 eV) from distorted starts and from the neighbouring charges' structures, and then in HSE06 (450 eV) from the best of those, at Γ. Spin–orbit coupling and zero-point motion are left out. Charged cells have Kumagai and Oba's correction, and vertical levels that of Gake et al., both in our own code, with the film's dielectric constants from perturbation theory in r²SCAN, at Γ in one to three of its cells.", "known_error": "In our tests, mostly on vacancies, H and main-group guests in oxides and nitrides, a site's thermodynamic level in HSE06 moved by 0.05 eV in VASP at the same structures (root mean square), by 0.2 in a cell four times as large, and by 0.2 with 60% more starts, which moved a mean of six sites by 0.1. Most hardly moved, and a few by 1 eV or more. Those starts moved HSE06's vertical levels by 0.4 eV, and formation energies in both HSE06 and r²SCAN by 0.2, apart from two sites in Si₃N₄. Where we compared them, HSE06's gaps of such cells lay from about 1.5 eV under measured ones (SiO₂ and AlN) to about 1 over (Nb₂O₅), so whether a level near an edge is in a real film's gap isn't settled.", "check_against_measurements": "In HSE06, eleven vertical levels in amorphous oxides were 0.9 eV from measured absorption, photoemission and detrapping energies (root mean square), which misses our bar of 0.6, though an absorption also has the attraction that these leave out. The error in a change was 1.2 eV, against 2.1 for predicting none. HSE06's thermodynamic levels in two silicate glasses failed against redox potentials in melts: under 80% of pairs were in order, and changes were worse than predicting none. A melt compensates each charge and these cells don't, and the errors follow the defect's charge, by about 1 eV for each unit.", "definitions": "A level is the Fermi level at which two relaxed charges are equal in energy, whatever barrier lies between them. A vertical level keeps the atoms of its first charge, and has no attraction between electron and hole. Each method's edges are its own highest filled and lowest empty levels of the same cell with nothing added. They can be tail states, and they and the film's own traps can lie on the miscoordinated atoms that a fast quench leaves. U is the level at which a charge gains an electron less that at which it loses one. It is given only at sites where every carrier is on or beside the defect, so its mean needn't be the difference of the mean levels. A carrier counts as spread if under about half of it lies in a sphere of 15 atoms' volume. So small a cell can't hold a shallow, hydrogen-like state. A state with no unpaired electron is spin-restricted. Each method has its own state of each charge, which is the lowest that it found, except that one with a spread carrier has to be 0.7 eV lower to count, and one with a carrier trapped elsewhere 0.5 eV. Charges that weren't tried can be lower, as the film itself can trap further carriers. A bond is any contact within 0.45 Å of the covalent radii's sum that no third atom bridges at over 80°. Formation energies have the Fermi level at the method's own valence edge, and exchange atoms with F₂ molecules. They leave out what the glass itself gained, where undoing the defect shows a gain. An atom's spin or share is that in its Voronoi cell.", "charges_tried": ["0", "−1"], "site": "5 of 6", "place_angstrom": [6.9, 4.78, 6.96], "the_host_cells_atoms_by_number_of_bonds_in_r2scan": {"Al": {"4": 6, "5": 8, "6": 6}, "O": {"2": 1, "3": 45, "4": 22, "5": 2}, "Zr": {"5": 1, "6": 5, "7": 12, "8": 2}}, "structure_before_relaxing_made_from_the_r2scan_host": {"lattice_angstrom": [[10.869, -0.009, 0.049], [-0.009, 10.993, -0.006], [0.049, -0.006, 10.431]], "positions_angstrom": {"Al1": [4.54, 2.2, 2.85], "Al2": [7.23, 6.58, 1.4], "Al3": [8.77, 4.85, 7.53], "Al4": [7.01, 7.08, 8.87], "Al5": [2.07, 6.8, 0.19], "Al6": [7.71, 7.57, 6.02], "Al7": [2.4, 2.73, 5.15], "Al8": [10.61, 6.17, 1.85], "Al9": [3.78, 3.19, 8.09], "Al10": [0.81, 1.35, 6.95], "Al11": [2.2, 9.69, 9.17], "Al12": [6.32, 4.21, 2.94], "Al13": [1.89, 7.08, 7.37], "Al14": [0.9, 4.27, 7.18], "Al15": [6.48, 4.08, 9.86], "Al16": [10.73, 0.27, 9.33], "Al17": [2.63, 1.6, 0.32], "Al18": [9.0, 5.16, 4.29], "Al19": [6.86, 0.26, 3.56], "Al20": [4.09, 6.06, 8.89], "O21": [10.3, 10.08, 3.22], "O22": [1.22, 5.75, 6.29], "O23": [7.69, 0.36, 1.95], "O24": [5.91, 7.18, 5.48], "O25": [10.47, 1.78, 8.33], "O26": [1.42, 1.98, 3.73], "O27": [4.53, 3.98, 2.56], "O28": [4.63, 10.39, 7.67], "O29": [9.18, 8.86, 5.87], "O30": [0.25, 7.78, 7.9], "O31": [10.21, 2.39, 2.43], "O32": [8.55, 1.32, 4.14], "O33": [1.42, 8.1, 5.55], "O34": [4.32, 8.1, 2.23], "O35": [5.29, 10.44, 3.0], "O36": [7.63, 3.9, 8.44], "O37": [5.32, 7.36, 8.68], "O38": [1.88, 6.07, 2.02], "O39": [0.51, 9.73, 10.02], "O40": [10.82, 4.63, 1.04], "O41": [3.54, 6.63, 4.18], "O42": [6.42, 0.64, 5.35], "O43": [9.19, 2.91, 10.43], "O44": [3.74, 6.48, 6.97], "O45": [0.26, 7.19, 0.34], "O46": [8.87, 6.48, 2.0], "O47": [2.47, 8.55, 0.35], "O48": [7.41, 9.53, 4.18], "O49": [6.85, 8.86, 7.02], "O50": [2.08, 10.28, 2.38], "O51": [0.95, 1.31, 10.34], "O52": [6.52, 2.17, 9.91], "O53": [3.2, 10.86, 10.04], "O54": [3.78, 2.18, 9.52], "O55": [10.35, 4.6, 8.26], "O56": [3.42, 3.81, 6.41], "O57": [3.84, 1.22, 1.6], "O58": [3.95, 1.98, 4.45], "O59": [6.32, 2.14, 3.16], "O60": [8.75, 4.31, 5.85], "O61": [2.49, 1.23, 6.31], "O62": [0.74, 2.95, 6.05], "O63": [5.01, 1.94, 7.36], "O64": [8.09, 3.92, 3.42], "O65": [10.67, 5.2, 3.64], "O66": [2.02, 3.2, 0.94], "O67": [2.32, 4.39, 4.16], "O68": [6.96, 5.92, 10.2], "O69": [0.12, 7.64, 2.97], "O70": [9.61, 9.98, 8.11], "O71": [7.2, 0.06, 8.56], "O72": [9.12, 0.4, 10.19], "O73": [4.91, 4.48, 8.81], "O74": [3.83, 6.16, 0.27], "O75": [8.26, 1.65, 6.8], "O76": [1.89, 3.52, 8.45], "O77": [9.44, 9.06, 1.13], "O78": [2.25, 6.23, 8.94], "O79": [1.17, 10.76, 7.96], "O80": [8.04, 6.51, 7.5], "O81": [5.61, 10.26, 0.19], "O82": [6.89, 3.91, 1.23], "O83": [6.0, 4.2, 4.88], "O84": [10.73, 0.31, 5.83], "O85": [6.07, 6.02, 2.65], "O86": [2.76, 8.61, 7.89], "O87": [4.41, 9.47, 5.24], "O88": [7.09, 8.33, 1.95], "O89": [8.47, 6.82, 4.56], "O90": [7.97, 8.31, 9.63], "Zr91": [5.14, 0.71, 9.17], "Zr92": [10.55, 0.92, 3.88], "Zr93": [4.37, 0.57, 5.95], "Zr94": [3.9, 10.02, 1.46], "Zr95": [7.96, 10.5, 6.7], "Zr96": [8.28, 1.89, 8.83], "Zr97": [4.37, 5.26, 5.45], "Zr98": [0.68, 9.19, 1.63], "Zr99": [0.15, 9.37, 6.51], "Zr100": [9.99, 8.29, 9.5], "Zr101": [1.05, 3.66, 2.59], "Zr102": [7.61, 10.09, 0.36], "Zr103": [0.35, 3.29, 9.92], "Zr104": [8.88, 8.44, 3.13], "Zr105": [4.71, 8.46, 6.99], "Zr106": [7.42, 2.65, 5.23], "Zr107": [8.27, 2.4, 1.75], "Zr108": [3.98, 5.94, 2.19], "Zr109": [5.53, 8.5, 3.76], "Zr110": [1.43, 6.46, 4.34], "F111": [6.9, 4.78, 6.96]}}, "gap_in_hse06_ev": 4.98, "gap_in_r2scan_ev": 3.8, "levels": [{"charges": "0/−1", "above_valence_edge_in_hse06_ev": 0.91, "below_conduction_edge_in_hse06_ev": 4.06, "above_valence_edge_in_r2scan_ev": 0.29, "notes_on_hse06": ["Here a carrier lies mainly on the film's atoms beyond the defect's first neighbours at charge 0, in a trap that the film has anyway or that the defect made."]}], "states_in_hse06": [{"charge": "0", "unpaired_electrons": 1, "carriers": "some trapped elsewhere in the film", "lowest_of_the_charges_tried_at_fermi_levels": "below 0.91 eV", "formation_energy_in_hse06_ev": -1.23, "formation_energy_in_r2scan_ev": -1.6, "bonds_of_the_added_F": "Zr at 1.97 Å", "atoms_with_most_spin": [{"atom": "O43", "spin": 0.54, "from_the_added_atom_angstrom": 5.4, "bonds": "Zr at 2.10, Zr at 2.12, Zr at 2.21 Å"}, {"atom": "O72", "spin": 0.4, "from_the_added_atom_angstrom": 6.5, "bonds": "Al at 1.87, Zr at 2.16, Zr at 2.20 Å"}], "unpaired_electrons_tried_in_either_method": [1], "starts": {"HSE06": 2, "r²SCAN": 15}, "largest_force_ev_per_angstrom": 0.029, "relaxed_positions_of_atoms_that_moved_over_0.15_angstrom": {"O36": [7.74, 3.92, 8.58], "O41": [3.56, 6.47, 4.26], "O43": [9.26, 2.67, 10.49], "O67": [2.18, 4.33, 4.08], "O72": [9.14, 0.55, 10.2], "O73": [4.82, 4.44, 9.0], "O80": [8.2, 6.6, 7.55], "O83": [5.99, 4.1, 4.7], "Zr97": [4.67, 5.32, 5.66], "Zr107": [8.25, 2.33, 1.9], "F111": [6.11, 5.26, 7.0]}}, {"charge": "−1", "unpaired_electrons": 0, "lowest_of_the_charges_tried_at_fermi_levels": "above 0.91 eV", "formation_energy_in_hse06_ev": -0.31, "formation_energy_in_r2scan_ev": -1.31, "correction_included_in_hse06_ev": 0.04, "bonds_of_the_added_F": "Zr at 1.97 Å", "unpaired_electrons_tried_in_either_method": [0], "starts": {"HSE06": 1, "r²SCAN": 10}, "largest_force_ev_per_angstrom": 0.042, "relaxed_positions_of_atoms_that_moved_over_0.15_angstrom": {"O41": [3.57, 6.45, 4.26], "O67": [2.16, 4.31, 4.11], "O73": [4.82, 4.46, 9.0], "O80": [8.21, 6.61, 7.55], "O83": [6.0, 4.1, 4.72], "Zr97": [4.66, 5.31, 5.66], "F111": [6.1, 5.3, 7.0]}}]}